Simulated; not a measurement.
{"formula": "Y5Hf3N8", "space_group": "R-3m", "property": "surface energy and work function", "of": {"face": "(0 1 -1 2)", "terminations": ["2 N, with Y3Hf at 0.09 Å beneath it as cut", "Y2Hf2N4, with 2 N at 2.28 Å beneath it as cut"]}, "method": {"name": "r²SCAN on a slab", "program": "dft", "known_error": "In our r²SCAN tests, work functions were 0.2 eV too low on average and up to 0.7 (37 faces of 16 crystals), and five elements' mean surface energies within 21% of measurement; compounds' are untested."}, "notes": ["The surface stress is rough: in our test on one face of a metal, it went from 0.8 to 1.9 N/m with the mesh and the thickness.", "The slab's two sides differ, so its energy and stress are their means, and any pair of numbers is in the order of the terminations.", "The slab is bare and stoichiometric. A learned potential (PET-OMat) chose its cut and starting positions, from which r²SCAN relaxed it, with its middle held. A reconstruction may have been missed, and no other thickness was tried.", "The values leave out spin–orbit coupling."], "structure": {"cell": {"a": 6.677, "c": 16.497}, "sites": [["Y", "3a", 0, 0, 0], ["Y", "3b", 0, 0, 0.5], ["Y", "9d", 0.5, 0, 0.5], ["Hf", "9e", 0.5, 0, 0], ["N", "6c", 0, 0, 0.2578], ["N", "18h", 0.1606, 0.8394, 0.5895]], "relaxed_in": "r²SCAN", "starting_structure": "a calculated one from the Alexandria database", "slab": {"atoms": 48, "thickness_A": 14.2, "surface_cell": {"a": 6.68, "b": 6.72, "gamma": 90.0}}}, "values": {"mean_surface_energy_J_per_m2": 1.35, "work_function_eV": [1.47, 1.77], "mean_tensile_surface_stress_averaged_over_directions_N_per_m": 2.9, "outer_atoms_move_out_from_slab_middle_A": [{"N": -0.1}, {"N": {"least": -0.09, "greatest": 0.03}, "Hf": -0.17, "Y": 0.0}]}, "ground_state": {"method": "r²SCAN", "program": "dft", "energy_above_hull_meV_per_atom": 7, "magnetic_order": "none"}, "notes_on_the_results": {"notes": ["The cut breaks 17.8 Y–Hf (3.34 to 3.36 Å), 13.4 Y–Y (3.34 to 3.36 Å), 11.2 Y–N (2.37 to 2.46 Å), 6.7 Hf–N (2.28 to 2.29 Å) and 4.5 Hf–Hf (3.34 Å) bonds per nm², for the two new faces together."]}, "run_times": {"this_property": ["The learned potential PET-OMat, first guess at the structure, which DFT may not use (16 atoms): 8 s on 4 vCPUs (Intel Xeon).", "The learned potential PET-OMat, screening and relaxations of candidate slabs, 3 runs (at most 112 atoms): from 22 s (1 face) to 2.8 min (13 faces) on 16 vCPUs (AMD EPYC), summing to 3.5 min.", "r²SCAN relaxation in a fixed cell (48 atoms, 36 k-points, cell with vacuum, 6 steps): 7 s on one H100 GPU.", "r²SCAN single point, 2 runs: 98 s (16 atoms, 1,134 k-points) and 7.9 min (48 atoms, 81 k-points, cell with vacuum) on 4 vCPUs.", "r²SCAN relaxation in a fixed cell, 2 runs (32 atoms, 36 k-points, cell with vacuum): 75 s (5 steps) and 3.1 min (7 steps) on 16 vCPUs (Intel Xeon).", "r²SCAN single point, 4 runs: from 50 s (16 atoms, 972 k-points) to 2.8 min (32 atoms, 81 k-points, cell with vacuum) on 16 vCPUs (Intel Xeon), summing to 6.6 min.", "Together these used 4.5 vCPU-hours and 7 s of an H100.", "These runs were for 3 cuts of its faces together."]}}